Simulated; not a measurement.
{"formula": "Na6MnI2Br6", "space_group": "Fm-3m", "property": "refractive index and optical absorption", "method": {"name": "r²SCAN+U+rVV10 by independent particles, moved to HSE06's gap, without excitons, local fields, phonons or spin–orbit coupling", "program": "dft", "known_error": "We have no test on magnets, and in our tests on 54 other crystals with direct gaps over 1.2 eV, it missed the refractive index measured below the gap by 3% on average."}, "notes": ["In a magnet one shift for all transitions is crude, and those within an ion's own shell, which colour many such crystals, are missing. If p, d or f levels of I form a band edge, spin–orbit coupling mixes them, which can brighten a weak or forbidden transition, though not one that parity forbids.", "The onsets share the error of HSE06's gap. We have no test on such salts of divalent manganese, and in our tests on ten ionic halides without moments, to which it gave 4 to 6 eV, HSE06 was 1.1 to 2.6 eV narrower than the measured band gap.", "The remaining notes are on the crystal's structure and ground state.", "In our tests on five chlorides and bromides, the gap in r²SCAN with a U was up to 1.5 eV too narrow.", "r²SCAN+U+rVV10 can choose the wrong magnetic order, or give one to a crystal that really has none."], "caution": "The crystal's structure or ground state is in some doubt; see the notes after the results.", "values": {"refractive_index_at_long_wavelengths": 1.75, "electronic_permittivity": 3.05, "refractive_index_at_589_nm": 1.78, "abbe_number": 32, "onset_of_direct_absorption_at_1_per_μm_eV": 5.3, "onset_above_band_gap_eV": 0.52, "onset_of_direct_absorption_at_10_per_μm_eV": 5.62, "direct_absorption_at_589_nm_per_μm": 0, "efficiency_of_an_ideal_solar_cell_0.5_μm_thick_by_direct_absorption_percent": 0.0}, "structure": {"cell": {"a": 12.069}, "sites": [["Na", "24d", 0, 0.25, 0.25], ["Mn", "4a", 0, 0, 0], ["I", "8c", 0.25, 0.25, 0.25], ["Br", "24e", 0.2272, 0, 0]], "relaxed_in": "r²SCAN+U+rVV10 (U = 1.7 eV on Mn)", "starting_structure": "a calculated one, made by putting other elements into a structure from the Materials Project or the Crystallography Open Database and relaxing it with the learned potential PET-OMat"}, "ground_state": {"method": "r²SCAN+U+rVV10", "program": "dft", "energy_above_hull_meV_per_atom": 33, "magnetic_order": "antiferromagnetic", "kind_of_order_is_decided_in_this_method": false}, "notes_on_the_results": {"notes": ["Every transition is moved up by 0.56 eV, which makes the least direct gap 4.78 eV, as in HSE06. That is also its band gap.", "The transition across r²SCAN+U+rVV10's least direct gap is forbidden or nearly so: its Kane energy 2|p|²/m is under 0.01 eV. The first transition at that point whose mean Kane energy is 1 eV or more lies 0.52 eV higher.", "Direct absorption that is under 1 per μm, but can still matter in a thick piece, begins at the least direct gap of 4.78 eV.", "Up to 12 eV, the mean ε₂, smoothed by 0.1 eV, has a peak of 6.0 at 8.4 eV.", "The remaining notes are on the crystal's structure and ground state.", "The magnetic order is undecided, since the lowest states are too close to rank with confidence. The spins lie 8.5 Å or more apart and hardly couple, so they would be paramagnetic at all but the lowest temperatures.", "The gap depends on the order: in r²SCAN+U+rVV10 and on the same k-points, another state, with a net moment of 5.0 μB per formula unit, has a gap that is 0.16 eV narrower."]}, "run_times": {"this_property": ["HSE06 single point with band energies (30 atoms, 8 k-points, bands at 3 k-points, spin-polarised): 52 s on 32 vCPUs (Intel Xeon).", "r²SCAN+U+rVV10 single point with independent-particle optics (30 atoms, 54 k-points, 309 bands, k·p interpolation between the k-points, spin-polarised): 2.6 min on 16 vCPUs (Intel Xeon).", "r²SCAN+U+rVV10 single point with independent-particle optics (30 atoms, 54 k-points, 1 k-point for the optics, 85 empty bands, spin-polarised): 53 s on 16 vCPUs (Intel Xeon).", "Together these used 83 vCPU-minutes."]}}